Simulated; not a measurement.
{"material": "WSiGeN₄ (N–Si–N–W–N–Ge–N from the bottom) on WSiGeN₄ (N–Ge–N–W–N–Si–N from the bottom), parallel", "series": ["One layer on WSiGeN₄ (N–Ge–N–W–N–Si–N from the bottom), parallel, on a common lattice: the upper layer changes", "WSiGeN₄ (N–Si–N–W–N–Ge–N from the bottom) on one layer, parallel, on a common lattice: the lower layer changes", "Bilayers of one compound, of MoSi₂N₄'s type, in which one layer is the mirror image of the other: the compound changes"], "method": "Plane-wave PAW DFT in VASP, with static nuclei and a dipole correction, for a free-standing stack. It's relaxed in r²SCAN+rVV10 at 550 eV and 15×15 k-points, and again in each of rev-vdW-DF2, optB86b-vdW and LDA, on that method's own lattice. The lattice is the lone layer's. HSE06-D3(BJ) gives single points on the r²SCAN+rVV10 structures, at 450 eV and 6×6 k-points. Levels are generalised Kohn–Sham ones, on the mesh and the lines of symmetry, or for HSE06 on its mesh and at the main method's edges and valleys. Spin–orbit coupling is left out unless it's named, and starts with spin were tried in r²SCAN+rVV10. Each layer's type of structure is assumed, and it may never have been made in that form. The whole upper layer is shifted along the cell's long diagonal, and at each shift only its mean place in the plane is held. Each stacking keeps its symmetry, which in the hollows is threefold. Barriers and stresses are read from a Fourier series through those energies and slopes. Real bilayers switch by moving their walls, so the barrier gives no coercive field. The FFT grids are set by hand, so that compared runs share them, and VASP warns wherever one is under its accurate size.", "definitions": "In the eclipsed stacking the facing anions lie over each other, and the hollow ones are a third and two thirds of the cell's long diagonal from it. A stacking's letters are its planes' sites from the bottom, with capitals for the anions and a space between layers. Two layers are parallel if the sites run the same way from the first plane of each to its second. The binding energy is against the layers alone on the same lattice, per area of one interface, and a spacing is between the facing planes of atoms. The potential's step is the electrostatic potential in the vacuum above less that below, and so is positive where the dipole points up. An electron's vacuum level is that much higher below than above. The polarisation is the dipole per area, which is ε₀ times the step. The moved electrons are those that cross the middle of a gap as the layers are put together.", "known_errors": ["Against measurements, r²SCAN+rVV10's mean absolute error, as a share of their mean, is 16% for the steps of BN's and four dichalcogenides' parallel stacks of 2 to 6 layers (chiefly Wang et al., arXiv:2108.07659, and Cao et al., arXiv:2407.20303; 14 values, mostly too low; 18% in changes between like cases, with 13 of 16 the right way; mark met); 2.8% for a BN bilayer's steps up to 1.7 GPa (arXiv:2609.30491; 5 values, mostly too high; 13% in changes between like cases, with 10 of 10 the right way; mark met); 6% for the splittings at K between the layers of WSe₂ (2 values; 36% in changes between like cases, with 1 of 1 the right way; mark met); 7% for bilayers' shear modes (10 values, mostly too low; 29% in changes between like cases, with 4 of 4 the right way; mark met); 6% for their breathing modes (7 values, mostly too low; 48% in changes between like cases, with 5 of 5 the right way; mark met); 51% for a shear wall's width in WS₂ (Weston et al., arXiv:1911.12664, who don't define it; 1 value, too high; mark missed); 0.3% for hexagonal layers' lattice constants, against their bulk crystals' (11 values, mostly too high; 2.2% in changes between like cases, with 53 of 53 the right way; mark met); 1.6% for the distances between layers' middles, against their bulk crystals' (13 values, mostly too high; 3.4% in changes between like cases, with 67 of 67 the right way; mark met). The marks are our own, and were set beforehand.", "Barriers and binding energies weren't checked against measurements. In an early sample of these bilayers, the bridge's energy differs from the RPA's by 6% (40 cases, and 30% at worst) in r²SCAN+rVV10, and by 77% (40 cases, mostly above, and 124% at worst) in HSE06-D3(BJ). Neither the RPA nor HSE06-D3(BJ) has its own spacings, on which that energy depends steeply.", "The LDA has no long-range dispersion. Its binding energies in an early sample of bilayers differ from r²SCAN+rVV10's by 34% (144 cases, mostly below, and 50% at worst).", "In an early sample, Quantum ESPRESSO differs from VASP by 7% (47 cases, mostly below, and at worst −9.9 against +1.9 mV) in the step, and 11% (56 cases, mostly below, and 18% at worst) in the bridge's energy. Each such percentage is the sum of the differences' sizes over the sum of the values'. A later case can differ by more than the sample's worst.", "A Janus layer's own step differs between the codes through Quantum ESPRESSO's potentials, which were made for PBE. In one MoSSe layer its step is 11% under VASP's with PseudoDojo's and 5% over with SG15's, while harder potentials move VASP's by under 2%.", "Band edges and gaps weren't checked against measurements. These methods' gaps, HSE06's included, are usually under a free layer's quasiparticle gap."], "layers_from_the_bottom": [{"layer": "WSiGeN₄ (N–Ge–N–W–N–Si–N from the bottom)", "structure": "of MoSi₂N₄'s type", "r²SCAN+rVV10": {"own_lattice_constant_A": 2.945, "strain_percent": 0.0, "size_of_its_own_step_V": 0.501}}, {"layer": "WSiGeN₄ (N–Si–N–W–N–Ge–N from the bottom)", "structure": "of MoSi₂N₄'s type", "r²SCAN+rVV10": {"own_lattice_constant_A": 2.945, "strain_percent": 0.0, "size_of_its_own_step_V": 0.501}}], "symmetry": "The two hollow stackings are each other's mirror images, with the same energy and opposite dipoles. So only the first is listed, and the bridge and the eclipsed stacking have no vertical dipole.", "lattice_constant_A": {"r²SCAN+rVV10": 2.945, "rev-vdW-DF2": 2.959, "optB86b-vdW": 2.957, "LDA": 2.932}, "binding_energy_in_the_lower_hollow_meV_per_A2": {"r²SCAN+rVV10": 27.4, "LDA": 10.27}, "stackings": {"first hollow": {"sites": "AbBcBbA BcCaCcB", "spacing_A": {"r²SCAN+rVV10": 2.998, "rev-vdW-DF2": 2.99, "optB86b-vdW": 2.981, "LDA": 2.985}, "potential's_step_mV": {"r²SCAN+rVV10": 157.6, "rev-vdW-DF2": 168.7, "optB86b-vdW": 170.6, "LDA": 172.2, "HSE06-D3(BJ)": 152.3}, "upward_force_left_on_the_upper_layer_eV_per_A_per_cell": {"HSE06-D3(BJ)": -0.078}, "electrons_moved_up_1e12_per_cm2": {"r²SCAN+rVV10": [-3.21]}, "rise_of_the_mean_potential_at_the_atoms_between_the_layers_mV": {"r²SCAN+rVV10": 153.5, "rev-vdW-DF2": 165.0, "rev-vdW-DF2 with spin–orbit coupling": 165.0, "optB86b-vdW": 167.1, "LDA": 167.9, "HSE06": 148.8}, "shear_mode_of_rigid_layers_per_cm": {"r²SCAN+rVV10": 15.2, "rev-vdW-DF2": 14.7, "optB86b-vdW": 14.8, "LDA": 14.2}, "breathing_mode_of_rigid_layers_per_cm": {"r²SCAN+rVV10": 26.3, "rev-vdW-DF2": 25.5, "optB86b-vdW": 25.9, "LDA": 22.3}, "gap_eV": {"r²SCAN+rVV10": 1.647, "rev-vdW-DF2": 1.501, "rev-vdW-DF2 with spin–orbit coupling": 1.471, "optB86b-vdW": 1.506, "LDA": 1.47, "HSE06": 2.06}, "valence_and_conduction_edges_against_the_vacuum_above_eV": {"r²SCAN+rVV10": [-5.394, -3.747], "rev-vdW-DF2": [-5.547, -4.046], "rev-vdW-DF2 with spin–orbit coupling": [-5.559, -4.088], "optB86b-vdW": [-5.501, -3.996], "LDA": [-5.502, -4.032], "HSE06": [-5.688, -3.628]}, "their_places": {"r²SCAN+rVV10": ["Γ, with 95% and 5% on the layers from the bottom", "K, with 0% and 100% on the layers from the bottom"], "rev-vdW-DF2 with spin–orbit coupling": ["0.03 of the way from Γ to K, with 95% and 5% on the layers from the bottom", "K, with 0% and 100% on the layers from the bottom"], "HSE06": ["Γ, with 96% and 4% on the layers from the bottom", "K, with 0% and 100% on the layers from the bottom"]}}, "bridge": {"sites": "midway between the hollows", "energy_over_the_first_hollow_meV_per_cell": {"r²SCAN+rVV10": 14.5, "LDA": 11.88, "HSE06-D3(BJ)": 19.79}, "spacing_A": {"r²SCAN+rVV10": 3.087, "LDA": 3.097}, "upward_force_left_on_the_upper_layer_eV_per_A_per_cell": {"HSE06-D3(BJ)": -0.074}}, "eclipsed": {"sites": "AbBcBbA AbBcBbA", "energy_over_the_first_hollow_meV_per_cell": {"r²SCAN+rVV10": 71.12, "rev-vdW-DF2": 63.86, "optB86b-vdW": 65.58, "LDA": 47.96, "HSE06-D3(BJ)": 99.18}, "spacing_A": {"r²SCAN+rVV10": 3.533, "rev-vdW-DF2": 3.522, "optB86b-vdW": 3.496, "LDA": 3.662}, "upward_force_left_on_the_upper_layer_eV_per_A_per_cell": {"HSE06-D3(BJ)": -0.066}}}, "sliding_between_the_hollows": {"change_in_the_step_from_the_first_to_the_second_mV": {"r²SCAN+rVV10": -315.2, "rev-vdW-DF2": -337.4, "optB86b-vdW": -341.1, "LDA": -344.5, "HSE06-D3(BJ)": -304.6}, "half_the_change_in_polarisation_pC_per_m": {"r²SCAN+rVV10": 1.395, "rev-vdW-DF2": 1.494, "optB86b-vdW": 1.51, "LDA": 1.525, "HSE06-D3(BJ)": 1.349}, "methods_agree_on_that_change's_sign": "yes", "barrier_from_the_lower_hollow_meV_per_cell": {"r²SCAN+rVV10": 14.5, "LDA": 11.88}, "barrier_from_the_lower_hollow_meV_per_A2": {"r²SCAN+rVV10": 1.932, "LDA": 1.596}, "largest_shear_stress_out_of_the_lower_hollow_MPa": {"r²SCAN+rVV10": 574.0, "rev-vdW-DF2": 516.0, "optB86b-vdW": 527.0, "LDA": 474.0}}, "lone_wall_between_opposite_domains": {"model": "These are worked out from each method's sliding curve and the layer's stiffness, by the continuum Frenkel–Kontorova model of two flat sheets that share the strain, and not from a cell with a wall in it. A shear wall runs along the slip, and a tensile one across it. The width is the slip over its steepest gradient.", "layer's_C11_and_C12_N_per_m": {"r²SCAN+rVV10": [547.1, 160.5], "rev-vdW-DF2": [506.7, 146.4], "optB86b-vdW": [508.2, 147.5], "LDA": [531.0, 160.5]}, "shear_wall's_energy_eV_per_nm": {"r²SCAN+rVV10": 1.719, "rev-vdW-DF2": 1.585, "optB86b-vdW": 1.601, "LDA": 1.534}, "shear_wall's_width_nm": {"r²SCAN+rVV10": 6.72, "rev-vdW-DF2": 6.83, "optB86b-vdW": 6.76, "LDA": 7.21}, "tensile_wall's_energy_eV_per_nm": {"r²SCAN+rVV10": 2.892, "rev-vdW-DF2": 2.658, "optB86b-vdW": 2.687, "LDA": 2.597}, "tensile_wall's_width_nm": {"r²SCAN+rVV10": 11.3, "rev-vdW-DF2": 11.45, "optB86b-vdW": 11.34, "LDA": 12.2}}, "r²SCAN+rVV10_along_the_long_diagonal": {"shift_from_the_eclipsed_stacking_A": [0.0, 0.85, 1.7, 2.125, 2.55], "energy_meV_per_cell": [71.12, 42.84, 0.0, 8.08, 14.5], "spacing_A": [3.533, 3.274, 2.998, 3.025, 3.087], "potential's_step_mV": [0.0, 30.4, 157.6, 108.7, 0.0]}, "r²SCAN+rVV10_structure_in_the_first_hollow": {"cell_A": [[2.5501, -1.4723, 0.0], [2.5501, 1.4723, 0.0], [0.0, 0.0, 32.0]], "fractional_positions": {"N": "0.0000 0.0000 0.2294; 0.3333 0.3333 0.3068; 0.3333 0.3333 0.3842; 0.0000 0.0000 0.4531; 0.3333 0.3333 0.5468; 0.6667 0.6667 0.6158; 0.6667 0.6667 0.6932; 0.3333 0.3333 0.7706", "Ge": "0.3333 0.3333 0.2490; 0.6667 0.6667 0.7510", "W": "0.6667 0.6667 0.3454; 0.0000 0.0000 0.6546", "Si": "0.3333 0.3333 0.4385; 0.6667 0.6667 0.5615"}}, "run_times": ["r²SCAN+rVV10 relaxation in VASP, 7 runs (7 to 14 atoms): 170 to 1,874 s each on 16 vCPUs (AMD EPYC, Intel Xeon).", "r²SCAN+rVV10 relaxation in VASP, 4 runs (14 atoms): 439 to 1,375 s each on 32 vCPUs (AMD EPYC, Intel Xeon).", "r²SCAN+rVV10 single point and bands in VASP (14 atoms): 1,022 s on 32 vCPUs (Intel Xeon).", "r²SCAN+rVV10 single points in VASP (14 atoms): 1,574 s on 16 vCPUs (Intel Xeon).", "rev-vdW-DF2 relaxation in VASP, 2 runs (7 atoms): 233 to 334 s each on 8 vCPUs (AMD EPYC).", "rev-vdW-DF2 relaxation in VASP, 7 runs (7 to 14 atoms): 319 to 1,053 s each on 16 vCPUs (AMD EPYC, Intel Xeon).", "rev-vdW-DF2 single point and bands in VASP (14 atoms): 182 s on 32 vCPUs (AMD EPYC).", "rev-vdW-DF2 single point and bands with spin–orbit coupling in VASP (14 atoms): 1,671 s on 32 vCPUs (AMD EPYC).", "rev-vdW-DF2 single points in VASP (14 atoms): 799 s on 16 vCPUs (AMD EPYC).", "optB86b-vdW relaxation in VASP, 2 runs (7 atoms): 151 to 427 s each on 8 vCPUs (AMD EPYC, Intel Xeon).", "optB86b-vdW relaxation in VASP, 7 runs (7 to 14 atoms): 243 to 1,077 s each on 16 vCPUs (AMD EPYC, Intel Xeon).", "optB86b-vdW single point and bands in VASP (14 atoms): 179 s on 32 vCPUs (AMD EPYC).", "optB86b-vdW single points in VASP (14 atoms): 718 s on 16 vCPUs (AMD EPYC).", "LDA relaxation in VASP, 2 runs (7 atoms): 128 to 341 s each on 8 vCPUs (AMD EPYC).", "LDA relaxation in VASP, 7 runs (7 to 14 atoms): 372 to 1,725 s each on 16 vCPUs (AMD EPYC, Intel Xeon).", "LDA single point and bands in VASP (14 atoms): 171 s on 32 vCPUs (AMD EPYC).", "LDA single points in VASP (14 atoms): 518 s on 16 vCPUs (Intel Xeon).", "HSE06-D3(BJ) single point in VASP, 3 runs (14 atoms): 639 to 2,626 s each on 32 vCPUs (AMD EPYC, Intel Xeon).", "r²SCAN+rVV10 single points with spin in VASP (14 atoms): 1,273 s on 16 vCPUs (AMD EPYC).", "r²SCAN+rVV10 single points of the layers, together and alone, in VASP (14 atoms): 494 s on 16 vCPUs (AMD EPYC)."]}